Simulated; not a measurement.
{"material": "amorphous Ga₃₀Si₁₁Te₅₉", "nominal_atomic_percent": {"Ga": 30.0, "Si": 11.0, "Te": 59.0}, "how_its_cells_were_made": "A learned potential (a NEP) cooled 6 melts of about 100 atoms (starting temperature 1200 K) at 0.7 K/ps, under 0.3 GPa, and another, PET-MAD, annealed them. VASP, in r²SCAN+rVV10 without spin, then relaxed each glass's atoms and volume at 0 K. The melts were cooled under a load, which was chosen to bring six trial glasses near their measured densities. So fast a quench leaves more disorder than a real glass has, and the composition may really crystallise or unmix.", "cell": "Number 6 of 6. One cell's values scatter about the glass's.", "atoms_in_the_cell": {"Ga": 30, "Si": 11, "Te": 59}, "structure": {"method": "A learned potential's quench, last relaxed in r²SCAN+rVV10 by our DFT code.", "cubic_cell_side_angstrom": 14.793, "positions_angstrom": {"Ga": [[0.06, 7.61, 10.7], [0.05, 2.55, 11.48], [3.55, 11.36, 13.63], [4.29, 3.43, 5.28], [9.81, 13.59, 0.3], [13.12, 13.66, 12.83], [5.6, 2.17, 11.81], [5.64, 3.49, 1.11], [2.6, 5.42, 8.47], [0.64, 12.79, 0.76], [9.05, 1.9, 8.68], [8.18, 14.73, 5.59], [0.15, 8.04, 6.77], [8.1, 6.63, 3.2], [5.25, 5.83, 13.5], [8.15, 11.93, 3.54], [13.52, 11.22, 12.79], [12.84, 1.49, 9.22], [13.88, 2.28, 0.41], [9.77, 1.67, 13.32], [2.72, 0.88, 14.5], [9.78, 8.88, 10.78], [8.04, 7.05, 0.83], [0.53, 11.29, 9.0], [4.98, 12.15, 4.8], [12.11, 0.17, 6.2], [3.54, 1.98, 8.45], [10.34, 3.71, 5.38], [11.68, 7.29, 13.06], [0.19, 9.0, 2.62]], "Si": [[13.18, 4.99, 2.96], [5.22, 8.23, 13.22], [11.27, 4.96, 1.57], [2.55, 13.13, 2.13], [1.36, 11.78, 6.02], [7.67, 9.38, 7.84], [7.35, 11.67, 7.72], [2.7, 11.88, 4.09], [7.43, 8.68, 5.6], [13.84, 11.45, 5.82], [5.67, 9.46, 11.2]], "Te": [[10.86, 14.7, 8.62], [14.16, 6.57, 12.97], [8.32, 2.62, 11.27], [12.38, 5.38, 5.29], [3.09, 1.24, 5.97], [4.71, 12.28, 1.0], [1.31, 3.23, 9.23], [0.66, 10.21, 11.35], [14.45, 14.79, 10.8], [13.45, 6.99, 8.62], [10.3, 1.18, 4.55], [12.73, 13.14, 4.4], [2.65, 9.49, 3.27], [1.21, 3.02, 13.78], [7.87, 12.85, 9.85], [1.45, 13.5, 7.88], [4.93, 4.21, 7.85], [11.72, 3.62, 14.15], [7.92, 10.63, 11.64], [7.53, 4.75, 14.38], [10.09, 8.9, 8.22], [9.5, 4.29, 7.75], [9.86, 11.45, 1.64], [13.4, 9.13, 4.81], [6.25, 2.88, 3.61], [14.16, 2.71, 2.97], [9.69, 8.11, 4.71], [4.33, 0.43, 10.35], [10.82, 7.35, 0.85], [0.3, 6.43, 2.1], [9.73, 6.43, 11.58], [3.49, 5.87, 4.26], [2.62, 7.32, 10.2], [6.3, 10.02, 3.75], [1.29, 5.71, 6.1], [6.44, 6.35, 5.29], [6.55, 14.03, 3.59], [13.32, 14.5, 0.54], [4.3, 11.53, 11.13], [1.84, 13.44, 13.24], [7.07, 9.23, 14.63], [4.97, 12.27, 7.36], [11.28, 9.9, 12.76], [13.92, 10.65, 0.72], [12.87, 11.28, 8.13], [5.98, 8.03, 9.13], [12.53, 3.55, 10.77], [13.87, 1.93, 6.87], [2.5, 0.82, 2.32], [6.96, 0.69, 7.72], [5.34, 1.26, 14.31], [9.24, 4.2, 2.93], [9.24, 12.24, 6.01], [3.73, 5.21, 0.9], [2.09, 9.71, 7.42], [2.91, 8.83, 14.06], [8.76, 1.02, 0.85], [4.32, 4.41, 11.56], [10.47, 13.96, 12.56]]}}, "density": {"method": "The volume that VASP's r²SCAN+rVV10 gave after the learned potential's quench.", "known_error": "It was about 4% under the measured density in 32 chalcogenide glasses and films.", "g_per_cm3": 5.09}, "thermal_conductivity": {"method": "Calculated by the harmonic theory of Allen and Feldman, in r²SCAN+rVV10 without spin, by our plane-wave PAW DFT code. That relaxed the cell's atoms again at its volume, to 0.003 eV/Å, and found its force constants by perturbation theory, at 420 eV and Γ. They were interpolated to 4×4×4 wavevectors. The long-ranged forces of the Born charges are left out in this cell, where the filled and empty levels at that k-point, which may be a defect's, lie within 0.5 eV, and the levels there are smeared by 0.05 eV. A mode's diffusivity sums its couplings to the others by the heat flux, and we gave that sum's delta function a Gaussian's standard deviation of 0.37 meV, which is four spacings of the lower half of the modes. The modes have Bose–Einstein statistics, and the structure is frozen at every temperature. Anharmonicity, the long free paths of sound waves, any electrons' heat and a film's interfaces are left out.", "known_error": "It usually reads low, and it failed its check on changes. For about 35 chalcogenide glasses and films at room temperature, it gave a median of about 0.75 of the measured value, and 0.6 to 1.15 for eight in ten. Most bulk selenides read about 0.7, as did Ge₂Sb₂Te₅, the best-measured film, while one laboratory's films and two Te-rich glasses mostly read high. It followed the changes among bulk Ge–Ga–Se glasses, but among like tellurides it did worse than assuming none. Other temperatures are unchecked, and many such glasses soften or crystallise below 600 K.", "at_300_k_w_per_m_k": 0.147, "along_x_y_and_z_at_300_k_w_per_m_k": [0.14, 0.138, 0.164], "by_temperature_w_per_m_k": {"100 K": 0.137, "150 K": 0.143, "200 K": 0.145, "250 K": 0.146, "300 K": 0.147, "400 K": 0.148, "500 K": 0.148, "600 K": 0.148}}, "run_times": ["r²SCAN+rVV10 relaxation, perturbation theory and Allen–Feldman sums in our DFT code (100 atoms): 3,826 s on 16 vCPUs (AMD EPYC)."]}